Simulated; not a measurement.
{"formula": "Ru6Ga5Ge", "space_group": "Cmmm", "property": "Bader charges", "method": {"name": "r²SCAN, with Bader's analysis of the density", "program": "our DFT code", "known_error": "In our tests on over 100 crystals, our DFT code's and VASP's mean charges of an element differed by 0.01 e in the median, and by about 0.3 e at most, in perchlorates, where our DFT code's match a calculation with all the electrons."}, "notes": ["Sites are numbered by element in the order of the structure's list, and are given only where an element's atoms differ by 0.05 e or more.", "A Bader charge is not an oxidation state: in a salt it's usually smaller, and in an alloy it also counts how the atoms share the space.", "Our own script averages the atoms' charges, and gives any maximum of the density on a bond between two like atoms of a non-metal or metalloid to those atoms.", "Electrons between the atoms, as in an electride, count as an atom's unless the density has a maximum there."], "values": {"mean_charges_e": {"Ru": -0.54, "Ga": 0.58, "Ge": 0.37}, "charges_of_unlike_sites_e": {"Ru1": -0.51, "Ru2": -0.56}, "mean_basin_volumes_Å3": {"Ru": 16.0, "Ga": 10.8, "Ge": 11.9}}, "structure": {"cell": {"a": 4.239, "b": 12.725, "c": 5.997}, "sites": [["Ru", "4k", 0, 0, 0.2571], ["Ru", "8n", 0, 0.336, 0.2503], ["Ga", "2b", 0.5, 0, 0], ["Ga", "4i", 0, 0.1665, 0], ["Ga", "4j", 0, 0.1707, 0.5], ["Ge", "2c", 0.5, 0, 0.5]], "relaxed_in": "r²SCAN", "starting_structure": "a calculated one from the Alexandria database"}, "ground_state": {"method": "r²SCAN", "program": "our DFT code", "energy_above_hull_meV_per_atom": 0, "magnetic_order": "none"}, "run_times": {"this_property": ["Our DFT code, r²SCAN single point with Bader charges (12 atoms, 540 k-points): 59 s on 4 vCPUs (AMD EPYC)."]}}